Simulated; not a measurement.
{"formula": "TaO2Br", "space_group": "Cmcm", "property": "spin–orbit splittings at the band edges", "method": {"name": "r²SCAN with spin–orbit coupling", "program": "dft", "known_error": "In our tests on 11 semiconductors with no atom heavier than tellurium, r²SCAN's split-off energies were typically 5% under the measured ones (in Carrier and Wei, arXiv:cond-mat/0403409), while its gaps are usually too narrow, and its spin splittings have had only one test against measurement (Sakano et al., arXiv:1205.3005)."}, "notes": ["The bands, and so the gap, were made self-consistent with spin–orbit coupling, with no atom moved.", "The crystal has an inversion, which with time reversal keeps every level twofold, so no band's spins are split.", "Coordinates of k are in the reciprocal axes of the conventional cell.", "The remaining notes are on the crystal's structure and ground state.", "The gap in r²SCAN+rVV10 is typically 20 to 30% too narrow, by our tests."], "structure": {"cell": {"a": 3.818, "b": 19.375, "c": 3.698}, "sites": [["Ta", "4c", 0, 0.0733, 0.25], ["O", "4c", 0, 0.5825, 0.25], ["O", "4c", 0, 0.967, 0.25], ["Br", "4c", 0, 0.821, 0.25]], "relaxed_in": "r²SCAN+rVV10", "starting_structure": "a calculated one from the Open Quantum Materials Database"}, "values": {"r²SCAN_gap_without_the_coupling_eV": 2.04, "r²SCAN_gap_with_the_coupling_eV": 2.0, "valence_top_at": "Γ", "conduction_bottom_at": "zone-boundary point k = (0, 1, 0)", "valence_spin_splitting_meV": 0, "valence_spin_splitting_coefficient_α_eV_Å": 0, "conduction_spin_splitting_meV": 0, "conduction_spin_splitting_coefficient_α_eV_Å": 0}, "ground_state": {"method": "r²SCAN+rVV10", "program": "dft", "energy_above_hull_meV_per_atom": 0, "magnetic_order": "none"}, "notes_on_the_results": {"notes": ["Without the coupling, neither edge is a threefold level that lies clear of the other bands, so no split-off energy is given."]}, "run_times": {"this_property": ["r²SCAN single point, 2 runs (8 atoms): 5 s (60 k-points) and 7 s (288 k-points) on 4 vCPUs (AMD EPYC).", "r²SCAN single point with band energies, 2 runs (8 atoms, 60 k-points): 5 s (bands at 13 k-points) and 9 s (bands at 100 k-points) on 4 vCPUs (AMD EPYC).", "r²SCAN+SOC single point with band energies (8 atoms, 60 k-points, with a search for the band edges over many further k-points): 9 s on 16 vCPUs (AMD EPYC).", "Together these used 4.1 vCPU-minutes."]}}